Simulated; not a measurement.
{"formula": "Pd2Pt4Cu", "space_group": "C2/m", "property": "electric field gradients and quadrupole couplings", "method": {"name": "r²SCAN", "program": "our DFT code", "known_error": "These runs use's own PAW data, which differ from the ground state's."}, "notes": ["The gradients are for atoms at rest. Vzz is the tensor's principal value of largest size. A coupling is the size of eQVzz/h, for the isotope's tabulated quadrupole moment Q (Stone, IAEA, INDC(NDS)-0833, 2021). A site's number counts its element's sites in the structure's order.", "Spin–orbit coupling is left out, which can move the gradients at and beside Pt. In our tests it moved some heavy elements' by next to nothing, and Bi's in Bi₂Se₃ by over half."], "caution": "Some of these results are doubtful; see the notes after them.", "values": {"sites": {"Pd": {"Vzz_1e21_V_per_m2": 1.39, "asymmetry": 0.02, "isotope": "105Pd", "quadrupole_coupling_size_MHz": 22.1, "highest_NQR_line_MHz": 6.63}, "Pt1": {"Vzz_1e21_V_per_m2": -3.32, "asymmetry": 0.34, "Vzz_axis": "at 20° to its shortest bond (to Cu)"}, "Pt2": {"Vzz_1e21_V_per_m2": 1.93, "asymmetry": 0.09, "Vzz_axis": "along its bonds to Pd and Pt"}, "Cu": {"Vzz_1e21_V_per_m2": 0.77, "asymmetry": 0.38, "isotope": "63Cu", "quadrupole_coupling_size_MHz": 4.11, "highest_NQR_line_MHz": 2.1}}}, "structure": {"cell": {"a": 8.693, "b": 3.897, "c": 6.137, "beta": 98.56}, "sites": [["Pd", "4i", 0.2864, 0, 0.864], ["Pt", "4i", 0.1439, 0, 0.4229], ["Pt", "4i", 0.4323, 0, 0.283], ["Cu", "2a", 0, 0, 0]], "relaxed_in": "r²SCAN", "starting_structure": "a calculated one from the Alexandria database"}, "ground_state": {"method": "r²SCAN", "program": "our DFT code", "energy_above_hull_meV_per_atom": 37, "magnetic_order": "none"}, "notes_on_the_results": {"notes": ["By Löwdin's projections in our DFT code, Pt1's d orbitals hold 8.96 electrons, and dxy + dx²−y² − (dxz + dyz)/2 − dz² is −0.12, with z along the axis of Vzz; Pt2's d orbitals hold 8.99 electrons, and dxy + dx²−y² − (dxz + dyz)/2 − dz² is +0.06, with z along the axis of Vzz. These counts move charge from anions to cations, so they compare only between sites with like neighbours, and to about 0.03 electron. A positive imbalance makes Vzz more positive, but uneven p orbitals, which aren't counted, often outweigh it.", "The gradient at Pd, Pt1 and Pt2 is what is left of large parts that cancel. In our repeats of gradients over 0.3 × 10²¹ V/m² that passed our other checks, our DFT code's and VASP's sizes differed by over a quarter at 3 of 36 sites of Pd.", "At Pd and Cu, a coarser mesh of k-points may change the gradient by up to a quarter, or by 0.04 × 10²¹ V/m² where it is small.", "We haven't compared a gradient at Pt1 and Pt2 with measurement, so the known error doesn't cover it."]}, "run_times": {"this_property": ["Our DFT code, r²SCAN single point with electric field gradients (7 atoms, 4,032 k-points): 1.7 min on 16 vCPUs (Intel Xeon).", "Our DFT code, r²SCAN single point with electric field gradients on a coarser k-mesh as a check (7 atoms, 1,944 k-points): 72 s on 4 vCPUs (Intel Xeon).", "Our DFT code, r²SCAN single point (7 atoms, 864 k-points): 50 s on 4 vCPUs (AMD EPYC).", "Together these used 36 vCPU-minutes."]}}